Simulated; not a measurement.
{"film": "amorphous In–Zn oxide (In:Zn = 1:2)", "defect": "an oxygen vacancy", "method": "Plane-wave PAW DFT in VASP 6.6.1, with the potentials In_d, Ga_d_GW, Zn, O and H, at 450 eV, in a periodic amorphous cell of about 72 metal atoms, made self-consistent at the one k-point (¼, ¼, ¼). Each run begins with a rough one in PBEsol, which in a charged cell gives a BRMIX warning, as it starts from neutral atoms. Every run is a single point at a structure that r²SCAN relaxed in our DFT code, in a cell that a learned potential had quenched. A defect's structure is a minimum from a search about one site. It needn't be the lowest there, nor its charge the stable one. The cell has one defect for about 100 O, and a uniform background cancels any charge. Its O are matched to the perfect film's by the least movement, which also names any vacant site, and a distance from the defect is from the nearest of that site and its H. r²SCAN and LAK are meta-GGAs, and HSE06 is a screened hybrid. A quadrupole coupling, as NMR sees it, is C_Q = eQV_zz/h, where V_zz is the largest principal value in size of the electric field gradient at the nucleus, with the atoms at rest and no spin. η is that tensor's asymmetry, from 0 to 1, and near 1 the sign of C_Q means little. Q is 2.85783 for ²H, −25.58 for ¹⁷O, 772 for ¹¹⁵In, 107 for ⁷¹Ga and 122 for ⁶⁷Zn, in mb (Pyykkö, Mol. Phys. 116, 1328, 2018), the last good to 8%. The cores are frozen, so their polarisation is left out. The atoms described are any H, any hydroxyl's O, the nearest metal to any H on metal and, where electrons are trapped, the nearby metal or pair of metals whose spheres gain most s electrons in r²SCAN. Beside an H, those must also match the metals that hold the electrons in our DFT code. If that leaves no O or no metal, the most changed one is added, which is that within 4 Å whose 1s level the defect moves most, up or down. In, Ga and Zn count as bonded to O within 2.65, 2.35 and 2.5 Å, and to H within 2.45, 2.2 and 2.25, and H to O within 1.3.", "film's_making": "The film is modelled by 7 cubic, periodic and stoichiometric cells of 156 atoms, with no surface and no hydrogen of their own. A learned potential cooled each from a melt, at 10 K/ps from 1,900 to 700 K, at no pressure. 1 more of this film's cells was dropped for beginning to crystallise. r²SCAN relaxed the cells to zero pressure, though a cube keeps a shear stress of about 1 GPa, and aged them: it put a vacancy (neutral, and +2) or a proton at each O, or a hydride beside each metal atom, relaxed, undid that and relaxed again, and kept any form that was over 0.04 eV lower with no O–O or metal–metal bond. A wider search can still find lower ones. A sputtered or ALD film isn't made so, and its structure may differ.", "known_errors": "Against PySCF's r²SCAN with all electrons in 11 small molecules, the gradients at In, Ga and Zn were on average 10 to 12% too small with the usual potentials, and 2 to 4% with semicore ones, which free the next s and p shells. With either they were about 4% too small at O, and 3% too large at H. In four cells of amorphous InGaZnO₄, semicore potentials raised In's by 10%, Ga's by 9% and Zn's by 4%. No value here is corrected for that. In five defects' cells with the usual potentials, a cutoff of 600 eV or four k-points moved an element's in r²SCAN by under 1% on average. No larger cell was tried, and no second code has repeated a film.", "lab_check": "Against seven measured couplings of Zn, Ga and O in crystalline oxides and hydroxides, r²SCAN's median miss was 20%, which misses our bar of 15%, LAK's 20% and HSE06's 18%. r²SCAN's were 20 to 26% too small at three Ga, 43% at the one Zn, and up to 17% too large at three O. With semicore potentials, which we tried afterwards, its median miss was 18%. We found none at In or H, or in a film.", "series": "Quadrupole couplings: oxygen vacancies in amorphous In–Zn oxide (In:Zn = 1:2)", "cell": {"name": "cell 6, site 130", "atoms_with_no_defect": "In24 Zn48 O84", "side_Å": 12.61, "film's_density_g/cm³": 6.17}, "charge": "0", "metals_about_the_vacant_site_in_the_perfect_film": "Zn3", "atoms_within_4_Å_of_the_defect_or_described_below,_by_their_numbers_in_this_cell,_xyz_in_Å": "the vacant site: 0.00 0.00 0.00; Zn 63: 0.99 1.12 0.34; Zn 49: -0.35 -0.54 1.52; Zn 33: 0.62 -1.45 -0.61; O 148: -1.45 1.53 -1.58; O 94: -0.06 -2.53 1.00; Zn 36: -1.39 -0.10 -2.51; O 112: 1.80 1.88 -1.32; O 120: -0.14 -1.66 -2.61; O 122: -2.21 -0.88 2.04; O 127: 0.21 2.62 1.81; Zn 68: 0.05 2.60 -1.91; O 79: -2.56 -1.36 -1.54; O 121: 0.62 -0.22 3.22; O 91: 2.82 1.64 1.18; O 146: 2.18 -2.35 -1.33; In 22: -3.54 -1.06 0.28; Zn 26: 1.61 -2.82 2.09; Zn 41: 2.76 0.47 2.79", "about_this_form": ["In r²SCAN this form's highest filled level lies 0.3 to 0.7 eV under the conduction edge. "], "nuclei": [{"nucleus": "¹⁷O of atom 127", "is": "the most changed O within 4 Å", "neighbours_(and_how_many_O_each_metal_has)": "Zn at 1.98 Å (4 O), In at 2.18 Å (5 O), In at 2.23 Å (6 O), Zn at 2.24 Å (3 O)", "from_the_defect_Å": 3.2, "in_the_perfect_film": "Zn at 1.98 Å (4 O), Zn at 2.03 Å (4 O), In at 2.20 Å (5 O), In at 2.24 Å (6 O)", "moved_from_there_Å": 0.08, "in_the_perfect_film_in_r²SCAN": {"C_Q_MHz": 2.42, "η": 0.52}, "C_Q_MHz": {"r²SCAN": 2.21, "LAK": 2.05, "HSE06": 2.22}, "η": {"r²SCAN": 0.32, "LAK": 0.42, "HSE06": 0.41}}, {"nucleus": "⁶⁷Zn of atom 63", "is": "a metal with a share of the trapped electrons", "neighbours": "O at 2.00, 2.08 and 2.24 Å; nearest metal Zn at 2.44 Å", "from_the_defect_Å": 1.53, "in_the_perfect_film": "O at 1.86, 2.00, 2.02 and 2.03 Å; nearest metal Zn at 2.75 Å", "moved_from_there_Å": 0.39, "s_electrons_gained_in_r²SCAN": 0.06, "in_the_perfect_film_in_r²SCAN": {"C_Q_MHz": 29.3, "η": 0.69}, "C_Q_MHz": {"r²SCAN": -21.0, "LAK": -22.0, "HSE06": -22.5}, "η": {"r²SCAN": 0.98, "LAK": 0.94, "HSE06": 0.93}}, {"nucleus": "⁶⁷Zn of atom 49", "is": "a metal with a share of the trapped electrons", "neighbours": "O at 1.96, 1.99 and 2.08 Å; nearest metal Zn at 2.44 Å", "from_the_defect_Å": 1.65, "in_the_perfect_film": "O at 1.90, 1.94, 1.95 and 2.09 Å; nearest metal Zn at 2.76 Å", "moved_from_there_Å": 0.24, "s_electrons_gained_in_r²SCAN": 0.04, "in_the_perfect_film_in_r²SCAN": {"C_Q_MHz": 26.0, "η": 0.44}, "C_Q_MHz": {"r²SCAN": 16.5, "LAK": 17.0, "HSE06": 17.3}, "η": {"r²SCAN": 0.82, "LAK": 0.84, "HSE06": 0.88}}], "other_atoms_within_4_Å": {"columns": "the atom (and its neighbours), its distance from the defect in Å, C_Q in MHz in the perfect film in r²SCAN, the same here in r²SCAN, LAK and HSE06, and η here in r²SCAN", "rows": ["Zn 33 (3 O, was 4 O) 1.70 -30.0 -21.2 -21.7 -22.1 0.62", "O 148 (Zn3) 2.63 4.95 4.78 4.59 4.91 0.22", "O 94 (InZn4) 2.72 1.44 -1.04 -0.91 -1.01 0.77", "Zn 36 (4 O) 2.87 -26.4 -21.3 -21.5 -22.7 0.28", "O 112 (In2Zn2) 2.92 5.52 4.40 4.06 4.69 0.78", "O 120 (InZn3) 3.10 2.19 2.06 -1.97 2.21 0.99", "O 122 (InZn3) 3.14 1.70 1.05 0.97 1.17 0.65", "Zn 68 (4 O) 3.22 26.6 30.6 31.2 31.3 0.24", "O 79 (In3Zn) 3.28 -2.18 -2.18 -2.05 -2.35 0.84", "O 121 (In2Zn2) 3.29 -1.76 -2.21 -2.05 -2.33 0.65", "O 91 (In2Zn2) 3.47 -2.56 -2.97 -2.78 -3.08 0.90", "O 146 (Zn4) 3.47 2.04 2.17 2.07 2.23 0.77", "In 22 (5 O) 3.70 282 -283 -282 -299 0.91", "Zn 26 (4 O) 3.86 15.4 15.6 15.9 16.0 0.78", "Zn 41 (5 O) 3.95 12.6 12.1 12.5 12.6 0.94"]}, "run_times": ["r²SCAN ground state, with core levels and field gradients, in VASP, 2 runs (155 to 156 atoms): 397 to 458 s each on 16 vCPUs (AMD EPYC).", "LAK ground state, with core levels and field gradients, in VASP (155 atoms): 748 s on 16 vCPUs (AMD EPYC).", "HSE06 ground state, with core levels and field gradients, in VASP (155 atoms): 1,591 s on 16 vCPUs (Intel Xeon)."]}